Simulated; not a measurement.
{"formula": "RbCO3", "space_group": "C2/c", "property": "electric field gradients and quadrupole couplings", "method": {"name": "r²SCAN", "program": "dft", "known_error": "In our tests on 74 crystals, 83 quadrupole couplings of various elements lay typically 10% from the measured ones, and within 25% four times in five, though small ones can be far off."}, "notes": ["The gradients are for atoms at rest. Vzz is the tensor's principal value of largest size. A coupling is the size of eQVzz/h, for the isotope's tabulated quadrupole moment Q (Stone, IAEA, INDC(NDS)-0833, 2021). A site's number counts its element's sites in the structure's order.", "The remaining notes are on the crystal's structure and ground state.", "A measured crystal that otherwise matches it is reported with a distortion to a lower symmetry, which the calculated one lacks.", "The gap in r²SCAN is typically 20 to 30% too narrow, by our tests."], "caution": "Some of these results are doubtful; see the notes after them.", "structure": {"cell": {"a": 9.601, "b": 10.605, "c": 7.598, "beta": 127.06}, "sites": [["Rb", "4e", 0, 0.1599, 0.25], ["Rb", "4e", 0, 0.7629, 0.25], ["C", "8f", 0.2042, 0.4741, 0.2671], ["O", "8f", 0.0652, 0.4574, 0.5879], ["O", "8f", 0.1932, 0.0497, 0.0835], ["O", "8f", 0.2091, 0.3579, 0.2567]], "relaxed_in": "r²SCAN", "starting_structure": "a measured one from the Crystallography Open Database"}, "values": {"sites": {"Rb1": {"Vzz_1e21_V_per_m2": -0.87, "asymmetry": 0.17, "Vzz_axis": "along b", "isotope": "87Rb", "quadrupole_coupling_size_MHz": 2.8, "highest_NQR_line_MHz": 1.41}, "Rb2": {"Vzz_1e21_V_per_m2": -2.79, "asymmetry": 0.44, "Vzz_axis": "along b", "isotope": "87Rb", "quadrupole_coupling_size_MHz": 8.99, "highest_NQR_line_MHz": 4.64}, "C": {"Vzz_1e21_V_per_m2": -2.93, "asymmetry": 0.54}, "O1": {"Vzz_1e21_V_per_m2": 26.3, "asymmetry": 0.68, "isotope": "17O", "quadrupole_coupling_size_MHz": 16.3, "highest_NQR_line_MHz": 4.55}, "O2": {"Vzz_1e21_V_per_m2": 10.9, "asymmetry": 0.98, "isotope": "17O", "quadrupole_coupling_size_MHz": 6.76, "highest_NQR_line_MHz": 1.79}, "O3": {"Vzz_1e21_V_per_m2": -12.3, "asymmetry": 0.76, "isotope": "17O", "quadrupole_coupling_size_MHz": 7.62, "highest_NQR_line_MHz": 2.1}}}, "ground_state": {"method": "r²SCAN", "program": "dft", "energy_above_hull_meV_per_atom": 45, "magnetic_order": "none"}, "notes_on_the_results": {"notes": ["Where the asymmetry is near 1, Vzz's sign and axis say little.", "The remaining notes are on the crystal's structure and ground state.", "The crystal's relaxation began in space group P2_1/c with 40 atoms in the primitive cell, and ended within 0.03 Å of the higher symmetry of space group C2/c."]}, "run_times": {"this_property": ["r²SCAN single point with electric field gradients (20 atoms, 128 k-points): 6 s on 16 vCPUs (AMD EPYC)."]}}